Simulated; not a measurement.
{"formula": "LiInF4", "space_group": "Pbcn", "property": "lattice thermal conductivity", "of": {"temperature_K": 600}, "method": {"name": "the phonons' Boltzmann equation with three-phonon, four-phonon and isotope scattering, and wave-like tunnelling between branches, on forces from r²SCAN", "program": "The DFT code, phono3py 4.13 and FourPhonon 1.3, with our own scripts for the force constants", "known_error": "In our tests near 300 K, some in PBEsol, crystals that were too anharmonic for this method or had imaginary modes came out at 0.3 to 4 times the measured value."}, "notes": ["An element's sites are numbered in the order in which the structure lists them.", "Wavevectors q are in the reciprocal axes of the conventional cell.", "The remaining notes are on the crystal's structure and ground state.", "The gap of a halide in r²SCAN is typically 25 to 35% too narrow, by our tests."], "caution": "Some of these results are doubtful; see the notes after them.", "structure": {"cell": {"a": 4.759, "b": 11.683, "c": 4.977}, "sites": [["Li", "4c", 0, 0.0551, 0.25], ["In", "4c", 0, 0.3322, 0.25], ["F", "8d", 0.2273, 0.1916, 0.0833], ["F", "8d", 0.2362, 0.0561, 0.5676]], "relaxed_in": "r²SCAN", "starting_structure": "a measured one from the Crystallography Open Database"}, "values": {"conductivity_W_per_m_K": null}, "ground_state": {"method": "r²SCAN", "program": "dft", "energy_above_hull_meV_per_atom": 0, "magnetic_order": "none"}, "notes_on_the_results": {"notes": ["The conductivity isn't settled, since in displacements as large as thermal motion's at 600 K the cubic forces are 31.6% of the harmonic ones, and we trust force constants of the lattice at rest only up to 30%. The fitted force constants give no imaginary phonon.", "Its phonons' widths are on average 9.1% of their frequencies, where we trust this perturbation theory only up to 8%. Without four-phonon scattering, whose calculated rates are unsure once they are so high, the mean width would be 5.9%. The solution itself came to 1.80 W/(m K), as a mean over directions. That and the figures below may be far off, and count as no values. In our tests, crystals that were too anharmonic mostly came out at 0.4 to 0.9 times their measured conductivities, but CuI at 4 times. The force constants were fitted to the forces in 58 randomly displaced supercells, with Born charges found by perturbation theory with r²SCAN.", "By direction, the solution came to 2.26 W/(m K) along a, 1.17 along b and 1.98 along c.", "The heat capacity is 3.42 MJ/(m³ K). In displacements as large as classical thermal motion's, the cubic forces are 32% of the harmonic ones. The strongest bonds set that figure, which says little of a loosely held atom. Over all the modes, most of which carry little heat, the phonons' widths are on average 9.1% of their frequencies, and would be 5.9% without four-phonon scattering. Four-phonon collisions make 17% of the scattering of those that carry the heat.", "Half of the heat is carried by phonons below 62 cm⁻¹, and nine tenths below 191, in a spectrum that reaches 591. Half is carried by free paths of over 6.4 nm, in modes that hold 1.1% of the heat capacity. Half is carried by phonons that are faster than 2.3 km/s, and half by those that live longer than 2.6 ps. These medians follow whichever modes still carry the heat, so more scattering can raise them.", "By frequency, in steps of 50 cm⁻¹ from zero, the shares of the heat are 39, 36, 10, 6, 4 and 2%, with 4% above 300. By branch, counted from the lowest at each wavevector, the first 6 carry 24, 19, 18, 5, 7 and 2%, and the other 66 together 25%.", "These are the 8 modes with the largest shares of the heat on this mesh of 243 wavevectors, each with its number of equivalent wavevectors, its frequency, speed and lifetime, and their joint share: branch 3 at q = (1/9, 0, 0), ×2, 40 cm⁻¹, 4.9 km/s, 8.5 ps, 3.7%; branch 1 at q = (1/9, 0, 1/9), ×4, 26 cm⁻¹, 2.4 km/s, 16 ps, 2.9%; branch 3 at q = (0, 0, 1/9), ×2, 37 cm⁻¹, 4.7 km/s, 7.4 ps, 2.7%; branch 3 at q = (0, 1/3, 0), ×2, 43 cm⁻¹, 4.2 km/s, 5.9 ps, 2.6%; branch 1 at q = (0, 1/3, 1/9), ×4, 32 cm⁻¹, 2.5 km/s, 9.4 ps, 2.2%; branch 1 at q = (1/9, 1/3, 0), ×4, 29 cm⁻¹, 2.3 km/s, 11 ps, 2.1%; branch 3 at q = (1/9, 0, 1/9), ×4, 60 cm⁻¹, 4.9 km/s, 2.9 ps, 2.1%; branch 2 at q = (1/9, 0, 0), ×2, 29 cm⁻¹, 3.6 km/s, 8.5 ps, 2.0%. The modes nearest Γ also stand for the longer waves that the mesh misses, so their shares, and those of the lowest frequencies, depend on the mesh. The four-phonon rates are sampled at random, so the lifetime and share of a mode that is scattered mostly that way can be far off.", "It would be 14% higher without four-phonon scattering, the same with one isotope of each element, and the same by relaxation times. Tunnelling between modes gives 35% of it, or 0.63 W/(m K), which is left out of the shares of the heat above. Our own correction for the longest sound waves, which phono3py's mesh samples poorly, gives 9% of the conductivity. In grains of 100 nm, whose walls scatter every phonon, it is 1.67 W/(m K), or 93% as much. That includes 0.63 W/(m K) of tunnelling, which was calculated again with the walls' scattering added to the modes' widths. Of the heat in those grains, tunnelling aside, half is carried below 67 cm⁻¹ and nine tenths below 203, and the lowest three branches carry 57%. With tunnelling, the conductivity within such a grain is 2.08 W/(m K) along a, 1.10 along b and 1.84 along c. Tunnelling isn't calculated again for the mean values without four-phonon scattering and with one isotope of each element, but is held at 0.63 W/(m K).", "By the fitted force constants, the lowest optical mode at Γ is 61 cm⁻¹, moving the atoms mostly along c, with 74% of its kinetic energy on In and 26% on F (21% on F1); and the lowest mode of the waves that double the cell, at q = (0, 1/2, 0), is 30 cm⁻¹, with 65% of its kinetic energy on In and 33% on F (19% on F1 and 14% on F2). Under 40 cm⁻¹ the fit can be off by tens of cm⁻¹, and can hide a weak instability. A mode can be low because its atoms are heavy, so these shares needn't show which atom is held most loosely.", "At 600 K its phonons are strongly damped. Heat then also shifts their frequencies, which is left out, and can change the value by a third or more.", "A separate calculation of its harmonic spectrum, by frozen waves, found no imaginary mode at its own wavevectors."]}, "run_times": {"this_property": ["Drawing of randomly displaced supercells: 2 s on 4 vCPUs (AMD EPYC).", "r²SCAN single point, 46 runs: from 8 s (120 atoms, 2 k-points) to 20 s (120 atoms, 2×2×2 k-mesh) on 16 vCPUs (AMD EPYC), summing to 8.4 min.", "r²SCAN single point, 16 runs: from 15 s to 22 s (both of those: 72 atoms, 4 k-points) on 4 vCPUs (AMD EPYC), summing to 4.9 min.", "r²SCAN DFPT permittivity and Born charges with their ground state (24 atoms, 32 k-points, further k-points of its own for the field's response): 20 s on 16 vCPUs (AMD EPYC).", "phono3py and FourPhonon, phonon Boltzmann transport with three-phonon scattering and randomly sampled four-phonon processes, after a fit of force constants to given forces (24 atoms, 243 three-phonon q-points): 6.2 min on 16 vCPUs (AMD EPYC).", "Together these used 4.3 vCPU-hours."]}}